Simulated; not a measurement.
{"formula": "LaCo2CmO6", "space_group": "Pmc2_1", "property": "altermagnetism and spin splitting", "method": {"name": "r²SCAN+U (U = 2.3 eV on Co)", "program": "dft", "known_error": "Its classing of a given order agreed with a second analysis for all 137 antiferromagnets in our tests, so it is as sure as the calculated order and structure."}, "notes": ["The values leave out spin–orbit coupling.", "The remaining notes are on the crystal's structure and ground state.", "Nearly all the compounds of Cm from which the hull is built are copies of like elements' compounds, so a missing competing phase is likelier than usual.", "In our tests on oxides, the gap in r²SCAN with a U missed measured ones by 0.5 eV on average, and was about as often too wide as too narrow.", "With spin–orbit coupling a gap in r²SCAN+U is usually too narrow, so it needn't be nearer the real one than the gap without.", "r²SCAN+U can choose the wrong magnetic order, or give one to a crystal that really has none."], "structure": {"cell": {"a": 7.602, "b": 5.393, "c": 5.387}, "sites": [["La", "2a", 0, 0.2446, 0], ["Co", "4c", 0.2529, 0.2488, 0.4729], ["Cm", "2b", 0.5, 0.2574, 0.9358], ["O", "2a", 0, 0.3119, 0.4696], ["O", "2b", 0.5, 0.1746, 0.4876], ["O", "4c", 0.2181, 0.0306, 0.7548], ["O", "4c", 0.2921, 0.4712, 0.1943]], "relaxed_in": "r²SCAN+U (U = 2.3 eV on Co)", "starting_structure": "a guess, made by putting other elements into another crystal's structure, with its cell estimated from like compounds, by learned potentials and a fit to DFT's volumes"}, "values": {"is_altermagnet": false, "largest_spin_moment_within_a_sphere_μB": 6.41}, "ground_state": {"method": "r²SCAN+U", "program": "dft", "energy_above_hull_meV_per_atom": 19, "magnetic_order": "antiferromagnetic"}, "notes_on_the_results": {"notes": ["In the calculated order, spins are opposed in all of the Cm–Cm pairs at 3.76 Å and in all at 3.87 Å. The real crystal's pattern can be another.", "It isn't an altermagnet, since no symmetry takes one spin's atoms to the other's, though its moments cancel. None of the orders that were searched is one."]}}